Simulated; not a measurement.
{"formula": "NaVWO6", "space_group": "Cm", "property": "relaxed structure and formation energy", "method": {"name": "r²SCAN", "program": "dft", "known_error": "On oxides and halides in our tests, it missed measured formation enthalpies by 0.07 eV per atom and volumes by 1% on average. Its competing phases and elements may have used any of our builds. Put on one zero, their energies agreed within 0.13 meV per atom in nine of ten, but about one magnetic run in fifty ended in another state."}, "notes": ["A learned potential took the relaxation's first steps, and DFT finished it. No distortion of lower symmetry was looked for, except any that an order of spins or orbitals brings, so the crystal may be unstable against one.", "The values with spin–orbit coupling rest on a further run, with no atom moved. All the others leave it out.", "The hull is built from a list of measured and predicted phases of these elements, in the same method. Most of those were relaxed by a learned potential and then loosely by DFT, which in a few left the potential's cell as it was.", "In our tests the cohesive energies of 22 transition metals missed by 0.4 eV per atom on average, and a compound carries its elements' errors in proportion.", "A label such as O1 counts that element's sites, in the structure's order.", "The formation energy is relative to bcc Na, bcc V, bcc W and O₂ molecules.", "Our list of phases has no other structure of this formula, so none was compared.", "In a chromate or an alkali metal's vanadate, the gap in r²SCAN can be too wide, as four were by 15 to 23% in our tests."], "values": {"formation_energy_eV_per_atom": -2.404, "energy_above_hull_meV_per_atom": 14, "cohesive_energy_eV_per_atom": 5.82, "band_gap_eV": 3.26, "gap_is_direct": true, "least_direct_gap_eV": 3.26, "density_g_per_cm3": 5.08, "volume_Å3_per_atom": 12.85, "magnetic_order": "none", "formation_energy_with_spin_orbit_eV_per_atom": -2.397, "band_gap_with_spin_orbit_eV": 3.24, "least_direct_gap_with_spin_orbit_eV": 3.26, "dimensions_of_bonding": 3, "is_polar": true, "nearest_neighbours_Å": {"V–O": 1.61, "W–O": 1.73, "Na–O": 2.34}, "neighbours": {"Na": "6 O (2 at 2.34, 2 at 2.42 and 2 at 2.43 Å) [NaO₆ octahedron, angles 81 to 99°]", "V": "6 O (2 at 1.61 to 1.67, 2 at 1.93, 1 at 2.18 and 1 at 2.48 Å, the nearest two 105° apart) [VO₆ octahedron, uneven bonds, angles 73 to 105°]", "W": "6 O at 1.73 to 2.31 Å [WO₆ octahedron, uneven bonds, angles 74 to 102°]", "O1": "1 V at 1.67 Å, 1 W at 2.31 Å and 1 Na at 2.34 Å", "O2": "2 W at 1.92 Å (146° apart) and 1 V at 2.18 Å", "O3": "1 V at 1.61 Å and 2 Na at 2.42 Å", "O4": "1 W at 1.73 Å and 2 Na at 2.43 Å", "O5": "2 V at 1.93 Å and 1 W at 2.12 Å", "O6": "1 W at 1.75 Å, 1 Na at 2.34 Å and 1 V at 2.48 Å"}, "shortest_distances_of_other_pairs_Å": {"V–W": 3.26, "Na–V": 3.56, "Na–Na": 3.67, "V–V": 3.67, "W–W": 3.67, "Na–W": 3.73}, "lowest_mixture_of_other_formulas": [{"formula": "NaVO3", "space_group": "C2/c", "share_of_atoms": 0.556, "formation_energy_eV_per_atom": -2.502, "structure_is_from": "the Materials Project"}, {"formula": "WO3", "space_group": "Pbcn", "share_of_atoms": 0.444, "formation_energy_eV_per_atom": -2.313, "structure_is_from": "the Materials Project"}], "energy_above_that_mixture_meV_per_atom": 14}, "structure": {"cell": {"a": 9.437, "b": 3.667, "c": 7.224, "beta": 112.26}, "sites": [["Na", "2a", 0, 0, 0], ["V", "2a", 0.1894, 0, 0.6539], ["W", "2a", 0.8241, 0, 0.3832], ["O", "2a", 0.0248, 0, 0.6902], ["O", "2a", 0.3166, 0, 0.4574], ["O", "2a", 0.3223, 0, 0.8743], ["O", "2a", 0.674, 0, 0.1527], ["O", "2a", 0.703, 0, 0.5775], ["O", "2a", 0.984, 0, 0.3159]], "relaxed_in": "r²SCAN", "before_relaxation": {"source": "a calculated one from the Alexandria database", "space_group": "Cm", "cell": {"a": 9.625, "b": 3.768, "c": 7.366, "beta": 113.18}, "sites": [["Na", "2a", 0, 0, 0], ["V", "2a", 0.1849, 0, 0.6421], ["W", "2a", 0.8244, 0, 0.387], ["O", "2a", 0.0213, 0, 0.6847], ["O", "2a", 0.3133, 0, 0.4531], ["O", "2a", 0.3218, 0, 0.8637], ["O", "2a", 0.6727, 0, 0.1515], ["O", "2a", 0.7007, 0, 0.5714], ["O", "2a", 0.9845, 0, 0.3176]]}}, "notes_on_the_results": {"notes": ["Through its 6 O, Na shares edges with 2 Na, and corners with 4 V and 4 W. Through its 6 O, V shares edges with 3 W, and corners with 4 Na and 2 V (V–O–V 143°). Through its 6 O, W shares edges with 3 V, and corners with 4 Na and 2 W (W–O–W 146°).", "No moments survive from a start with parallel spins.", "The band gap is direct, at the zone-boundary point k = (0.5, 0.5, −0.5). The conduction bands are as low at a point near k = (0.71, 0.42, 0.29), to within 0.01 eV. Here k is in the reciprocal axes of the conventional cell."]}, "run_times": {"relaxation_and_ground_state": ["The learned potential PET-OMat, first guess at the structure, which DFT may not use (9 atoms): 10 s on 4 vCPUs (AMD EPYC).", "r²SCAN single point, 3 runs (9 atoms): from 6 s (64 k-points) to 17 s (375 k-points) on 4 vCPUs (AMD EPYC), summing to 31 s.", "r²SCAN relaxation (9 atoms, 72 k-points, 8 steps): 17 s on 4 vCPUs (AMD EPYC).", "r²SCAN single point with band energies, 2 runs (9 atoms, 100 k-points): 8 s (bands at 36 k-points) and 18 s (bands at 156 k-points) on 4 vCPUs (AMD EPYC).", "r²SCAN+SOC single point with band energies (9 atoms, 64 k-points, bands at 12 k-points): 5 s on 16 vCPUs (AMD EPYC).", "Together these used 6.9 vCPU-minutes."]}}